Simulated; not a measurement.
{"fragment": "CH3C(CH3)O", "formula": "C3H6O", "face": "Mo(110)", "about": "Part of a network of reactions for the thermal atomic layer deposition of Mo on itself. The slab was cut from the crystal at rev-vdW-DF2's lattice (a = 3.149 Å), and is 6.7 Å thick, with its lowest 50% of atoms held. In rev-vdW-DF2's tests of this slab with Cl, CO and an adatom, a finer k-mesh than the energies' moved an energy of adsorption by up to 0.03 eV (1.5%), a wider cell (where the site was the same) by 0.02 eV (0.8%), and more held layers by 0.02 eV (0.9%), where the percentages are of those energies' mean size. ", "method": "Plane-wave PAW DFT. rev-vdW-DF2 made the structures and vibrations, from starts that learned potentials proposed, and r²SCAN+rVV10, optB88-vdW and RPBE are single points on those structures. optB88-vdW is close kin to rev-vdW-DF2, so their agreement shows little, and RPBE has no dispersion, so it binds large fragments too weakly. A star marks what is adsorbed. Each fragment is alone in its cell on a clean face, where a film that grows is crowded and rough. Energies are electronic, with no zero-point energy unless they say so. The slab is Mo64, with its lowest 32 atoms held, in a cell of 1.12 nm² by 25 Å, with a dipole correction. Its k-mesh is 2×2 shifted for structures and 3×3 for energies, which are extrapolated from a Gaussian smearing of 0.2 eV. Each energy had a search for lower electronic states. rev-vdW-DF2's also tested for a magnet, and the other methods have spin only where it found one. Free molecules and solids were relaxed in rev-vdW-DF2 too, in cells and meshes of their own, and each method has one cutoff for them and the slab. Atoms count as bonded within 1.22 times the sum of their covalent radii plus 0.1 Å, and hollows of different stacking aren't told apart. Wavenumbers are with the slab held still, so by the reduced mass the stretch of a bond to one of its atoms is too low, by up to about half where that atom is much the lighter.", "search": "The learned potential PET-MAD relaxed 112 starts, which were made by docking it at random sites. It then tried 64 changes to the lowest. Another learned potential relaxed 144 more starts. DFT relaxed 5 of the proposed structures.", "known_errors": ["Against 9 binding energies of H, O and small molecules on Ru, Rh and Ir, derived from measurements, the mean absolute error was 0.33 eV (29% of the mean size) in rev-vdW-DF2, 0.49 (43%) in r²SCAN+rVV10, 0.33 (29%) in optB88-vdW and 0.29 (25%) in RPBE. In rev-vdW-DF2, all of them were too strong. RPBE's error is mostly that of NH₃ and two alkanes, which it binds too weakly or not at all. In rev-vdW-DF2, 7 differences between them of over 0.2 eV (0.61 on average) were 25% off, and 100% had the right sign. So rev-vdW-DF2 missed our pass mark (0.2 eV and 25%, with differences under 50% off and 85% right in sign). Trends between faces are barely tested. No measured case had a halogen, a precursor or a large ligand, or was on Mo or a compound.", "A random 75 early fragments were searched again, about three times as hard and from another seed. In rev-vdW-DF2 that found a state over 0.1 eV lower (3% of a mean formation energy) in 6 of them, by at most 0.8 eV. The larger ones among them had had about 50 to 65 starts on PET-MAD, where later ones have 112."], "adsorption_energy_eV": {"reaction": "CH3C(CH3)O(g) → CH3C(CH3)O*", "rev-vdW-DF2": -1.91, "r²SCAN+rVV10": -2.15, "optB88-vdW": -1.95, "RPBE": -0.7, "range": "1.45 eV, 86% of their mean size (0.24 eV without RPBE)", "signs": "agree"}, "formation_energy_eV": {"reaction": "3 CH4(g) + H2O(g) → CH3C(CH3)O* + 4 H2(g)", "rev-vdW-DF2": 0.95, "r²SCAN+rVV10": 1.08, "optB88-vdW": 0.86, "RPBE": 2.48, "range": "1.62 eV, 121% of their mean size (0.22 eV without RPBE)", "signs": "agree"}, "desorption": {"about": "Whole, by detailed balance with an ideal gas, assuming that every collision sticks with no barrier, on 15 sites a nm². It may react sooner. The adsorbate's atoms vibrate harmonically on a rigid slab, with imaginary modes and those under 50 cm⁻¹ raised to that, which understates the entropy of what is loosely bound.", "°C": [200, 300, 400], "rev-vdW-DF2_zero_point_change_on_adsorbing_eV": 0.0, "free_energy_of_adsorption_at_10_Pa_eV": {"rev-vdW-DF2": [-0.54, -0.26, 0.02], "r²SCAN+rVV10": [-0.78, -0.49, -0.21], "optB88-vdW": [-0.58, -0.29, -0.01], "RPBE": [0.68, 0.96, 1.24]}, "log10_rate_constant_per_s": {"rev-vdW-DF2": [-1.8, 1.7, 4.1], "r²SCAN+rVV10": [-4.3, -0.3, 2.4], "optB88-vdW": [-2.1, 1.4, 3.9], "RPBE": [11.2, 12.4, 13.2], "range": [15.5, 12.7, 10.8], "range_without_RPBE": [2.5, 2.0, 1.7]}}, "in_rev-vdW-DF2": {"bonded": "C to 1 Mo; O to 3 Mo", "bonds_to_the_slab_Å": {"C5–Mo(s)": [2.19], "O10–Mo(s)": [2.14, 2.15, 2.26]}, "own_bonds_Å": {"C1–C5": 1.5, "C5–C6": 1.51, "C5–O10": 1.47}, "bader_charge_e": -0.89, "bader_charges_e": {"C1": 0.02, "C5": 0.15, "C6": 0.02, "O10": -1.09}, "work_function_eV": {"clean": 4.84, "with_it": 4.3}, "d_band_centre_of_the_bonded_atoms_when_clean_eV": -0.21, "largest_move_of_a_slab_atom_Å": 0.12, "wavenumbers_cm-1": "71 120 147 190 215 240 262 283 428 477 490 682 888 907 955 1036 1124 1160 1327 1344 1367 1411 1416 1434 2713 2885 2893 2954 3012 3021", "poses_and_their_eV_above_it_on_the_structures_mesh": [["C to 1 Mo; O to 3 Mo", 0.0], ["C to 1 Mo (×2); H to 1 Mo (×2); C to 2 Mo; O to 2 Mo", 0.16], ["C to 1 Mo; O to 3 Mo", 0.19], ["C to 1 Mo; H to 1 Mo; C to 2 Mo; O to 2 Mo", 0.31]], "structure_Å": "C1 0.00 0.00 2.88; H2 0.21 0.76 3.66; H3 0.89 0.06 2.20; H4 0.00 -1.00 3.33; C5 -1.32 0.26 2.20; C6 -2.48 0.27 3.17; H7 -2.28 0.96 4.01; H8 -2.63 -0.75 3.58; H9 -3.42 0.58 2.68; O10 -1.27 1.50 1.43; Mo(s) -1.66 -0.29 0.11; Mo(s) 0.17 2.27 0.05; Mo(s) -2.67 2.36 0.05"}, "run_times": ["a search for a fragment's poses with the learned potential PET-MAD (74 atoms): 410 s on 16 vCPUs (AMD EPYC).", "relaxations with a learned potential, and not DFT (74 atoms): 20 s on one shared H100.", "rev-vdW-DF2 relaxation of a slab, 6 runs (64 to 74 atoms): 29 to 228 s each on 16 vCPUs (AMD EPYC).", "rev-vdW-DF2 single point on a slab, with a search for lower electronic states, 3 runs (64 to 74 atoms): 20 to 346 s each on 16 vCPUs (AMD EPYC).", "r²SCAN+rVV10 single point on a slab, with a search for lower electronic states, 2 runs (64 to 74 atoms): 166 to 202 s each on 16 vCPUs (AMD EPYC).", "optB88-vdW single point on a slab, with a search for lower electronic states, 2 runs (64 to 74 atoms): 41 to 62 s each on 16 vCPUs (AMD EPYC).", "RPBE single point on a slab, with a search for lower electronic states, 2 runs (64 to 74 atoms): 45 to 68 s each on 16 vCPUs (AMD EPYC).", "rev-vdW-DF2 force constants of an adsorbate by finite differences in the DFT code, 2 runs (74 atoms): 499 to 626 s each on 16 vCPUs (AMD EPYC)."]}